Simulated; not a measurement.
{"material": "amorphous C₇₂H₁₃N₈Si₇ at 3.075 g/cm³", "family": "covalent amorphous films", "design": {"base": "C", "second": "H", "second_percent": 13, "third": "N", "third_percent": 8, "fourth": "Si", "fourth_percent": 7, "packing": 99}, "nominal_atomic_percent": {"C": 72.0, "H": 13.0, "N": 8.0, "Si": 7.0}, "method": "One cell of this glass, which learned potentials quenched from the melt and DFT then relaxed. One cell's values scatter about the glass's. Springs hindered gas molecules from forming while it was hot, and where there is Si they also hinder any O from bonding to C or H. The density is an input. So fast a quench leaves far more dangling bonds than a real film has, and the composition may really crystallise or unmix. VASP then calculated the cells in r²SCAN+rVV10 at one k-point, without spin. A cell counts as relaxed if no force is over 0.15 eV/Å. A learned potential proposes how the ions follow a strain or a field, and directions in which it slides are pinned. That can leave one cell's modulus a fifth too high. The moduli are Voigt's averages, an upper bound. Neighbours are counted within 0.4 Å of the sum of their covalent radii but not across four-membered rings, and their means are over the atoms other than hydrogen. The mean bond length averages each kind of bond's median, and leaves out bonds to hydrogen. The formation energy is from the elements' crystals and molecules, whose runs had their own cutoff and k-meshes, with no correction. The electrons' responses are plain r²SCAN's. The spectrum is of independent electrons on a finer mesh, with the empty bands raised by HSE06's shift. The index is at 633 nm, from ε∞ in a finite field, with that spectrum's dispersion. A defect's absorption can pull a cell's index below √ε∞.", "check_against_measurements": {"summary": "Against measurements on deposited films, at their measured densities, this method's mean error, and its root-mean-square error in a change, were: Young's modulus 15% high and 31% (9 cases, and 4 with no value); index 31% high and 76% (10 cases, and 7 with no value); dielectric constant κ 4% low and 23% (13 cases, and 1 with no value). Over amorphous materials of all sorts, they were 1% high and 2% for 50 bond lengths, and 1% high and 13% for 53 coordination numbers. The index did no better than predicting no change. No formation energy or thermal conductivity was compared.", "properties": {"Young's modulus": {"bar": "missed, with an error in a change of 31%, against a bar of 22% and 143% for predicting no change", "least_change_taken_as_resolved": "37%"}, "dielectric constant κ": {"bar": "missed, with an error in a change of 23%, against a bar of 15% and 40% for predicting no change", "least_change_taken_as_resolved": "27%"}, "mean bond length": {"bar": "missed, with an error in a change of 2.7% among films, against a bar of 2% and 22% for predicting no change", "least_change_taken_as_resolved": "4%"}, "mean coordination number": {"bar": "missed, with an error in a change of 13% (15% among films), against a bar of 10% and 69% for predicting no change", "least_change_taken_as_resolved": "17%"}}, "failed": {"refractive index": "an error in a change of 76%, against a bar of 3.5% and 18% for predicting no change"}}, "atoms_in_the_cell": {"C": 82, "H": 15, "N": 9, "Si": 8}, "density_g_per_cm3": 3.075, "youngs_modulus_gpa": 530.836, "mean_coordination": 3.707, "mean_bond_length_angstrom": 1.57, "formation_energy_ev_per_atom": 0.379, "pressure_gpa": 19.23, "bulk_modulus_gpa": 320.316, "shear_modulus_gpa": 216.881, "hse06_gap_between_levels_at_gamma_ev": 0.462, "failures": ["It gave no response to a field. Its gap in r²SCAN is under 0.25 eV, which is too narrow for a finite field."], "structure_from_the_learned_potential": {"cubic_cell_side_angstrom": 9.002, "positions_angstrom": {"C": [[8.761, 0.077, 5.285], [2.19, 5.693, 4.503], [2.143, 2.421, 2.255], [8.994, 6.918, 6.304], [6.166, 5.556, 8.094], [7.973, 4.477, 5.778], [0.24, 6.157, 1.609], [4.824, 5.486, 3.471], [0.267, 1.511, 5.54], [3.63, 5.624, 8.294], [2.821, 2.002, 8.739], [8.483, 2.397, 4.598], [0.181, 4.785, 0.985], [5.636, 3.673, 6.144], [6.485, 6.89, 8.758], [8.39, 4.766, 7.282], [1.584, 8.132, 4.107], [4.403, 0.228, 5.833], [1.667, 1.604, 3.428], [6.711, 4.66, 1.552], [8.607, 0.55, 2.954], [2.301, 0.154, 3.214], [4.83, 2.565, 6.146], [0.127, 2.478, 7.978], [7.723, 4.299, 0.57], [3.501, 2.885, 5.854], [1.55, 2.054, 4.938], [3.01, 0.408, 5.795], [8.825, 6.264, 7.635], [4.3, 5.067, 2.233], [5.258, 1.292, 6.042], [1.186, 6.075, 8.115], [6.932, 7.001, 4.166], [7.244, 4.507, 8.179], [5.876, 5.992, 6.684], [1.997, 8.301, 5.563], [1.671, 0.385, 0.858], [0.112, 1.799, 3.24], [0.015, 8.529, 3.896], [7.09, 4.808, 2.983], [2.062, 1.79, 1.009], [6.315, 8.306, 4.593], [4.308, 5.072, 4.785], [5.061, 7.993, 5.466], [0.433, 4.02, 2.268], [4.993, 4.959, 6.123], [2.912, 3.795, 6.902], [8.888, 3.903, 4.711], [7.984, 7.115, 8.637], [6.866, 3.563, 5.669], [5.342, 5.02, 1.238], [6.169, 6.071, 3.292], [2.69, 1.714, 5.667], [1.542, 6.647, 3.705], [2.679, 4.59, 0.149], [3.263, 3.391, 8.397], [1.973, 3.912, 2.57], [3.587, 3.744, 4.547], [7.29, 8.971, 5.588], [7.076, 2.322, 4.94], [1.195, 4.73, 8.806], [5.764, 7.968, 7.959], [0.345, 1.443, 7.103], [2.869, 4.882, 1.691], [8.188, 7.328, 3.39], [1.887, 7.19, 8.799], [0.576, 3.874, 7.608], [5.464, 7.341, 6.695], [0.148, 6.191, 3.141], [8.728, 2.719, 2.196], [3.198, 5.859, 5.472], [4.971, 4.951, 8.814], [8.415, 7.097, 1.033], [8.654, 4.759, 3.37], [6.713, 1.251, 5.961], [0.706, 0.108, 7.497], [1.377, 8.647, 8.642], [3.602, 5.143, 6.783], [1.294, 3.585, 5.098], [0.607, 8.296, 6.261], [1.932, 8.605, 1.931], [2.238, 4.233, 4.09]], "H": [[8.09, 8.146, 8.289], [5.17, 2.389, 2.86], [6.779, 3.58, 7.862], [0.682, 6.232, 5.806], [6.618, 4.027, 3.583], [4.071, 3.142, 3.806], [7.264, 8.344, 6.467], [7.693, 2.914, 2.501], [1.746, 5.893, 7.211], [2.214, 1.658, 7.923], [4.406, 7.344, 4.882], [6.337, 8.895, 7.926], [2.546, 7.389, 5.852], [7.132, 1.591, 6.909], [6.375, 2.217, 4.117]], "N": [[4.611, 1.889, 2.181], [4.71, 3.496, 8.627], [3.295, 7.06, 8.378], [4.012, 1.084, 8.739], [5.893, 0.13, 3.482], [7.614, 7.702, 1.96], [1.535, 3.929, 6.521], [6.779, 1.386, 0.738], [4.635, 8.079, 1.544]], "Si": [[5.151, 2.057, 0.556], [4.238, 8.391, 8.878], [7.047, 0.397, 2.179], [5.928, 6.868, 1.587], [4.28, 0.268, 2.79], [8.19, 2.406, 0.512], [7.46, 6.215, 5.664], [2.038, 6.769, 1.666]]}}, "structure_relaxed_by_dft": {"cubic_cell_side_angstrom": 9.002, "positions_angstrom": {"C": [[8.758, 0.077, 5.299], [2.2, 5.693, 4.505], [2.145, 2.423, 2.247], [8.993, 6.931, 6.317], [6.169, 5.563, 8.091], [7.968, 4.483, 5.767], [0.254, 6.162, 1.604], [4.811, 5.507, 3.467], [0.27, 1.511, 5.532], [3.638, 5.613, 8.303], [2.812, 2.0, 8.733], [8.487, 2.393, 4.586], [0.178, 4.779, 0.98], [5.648, 3.676, 6.144], [6.481, 6.902, 8.755], [8.388, 4.762, 7.284], [1.574, 8.128, 4.121], [4.402, 0.226, 5.837], [1.671, 1.61, 3.424], [6.715, 4.581, 1.56], [8.596, 0.55, 2.987], [2.29, 0.152, 3.226], [4.838, 2.566, 6.13], [0.15, 2.486, 7.995], [7.731, 4.291, 0.571], [3.504, 2.888, 5.852], [1.553, 2.055, 4.934], [3.001, 0.411, 5.813], [8.82, 6.272, 7.641], [4.292, 5.067, 2.231], [5.258, 1.292, 6.029], [1.184, 6.077, 8.117], [6.932, 6.999, 4.16], [7.241, 4.502, 8.18], [5.868, 5.994, 6.693], [1.994, 8.302, 5.581], [1.678, 0.366, 0.865], [0.123, 1.802, 3.242], [0.012, 8.523, 3.921], [7.094, 4.805, 2.988], [2.035, 1.797, 0.999], [6.314, 8.3, 4.592], [4.297, 5.065, 4.786], [5.068, 7.995, 5.451], [0.432, 4.013, 2.259], [5.002, 4.961, 6.127], [2.923, 3.802, 6.896], [8.889, 3.908, 4.699], [7.98, 7.125, 8.645], [6.868, 3.566, 5.643], [5.344, 5.036, 1.236], [6.19, 6.062, 3.28], [2.689, 1.714, 5.678], [1.545, 6.647, 3.725], [2.691, 4.597, 0.144], [3.262, 3.387, 8.39], [1.977, 3.916, 2.559], [3.591, 3.742, 4.537], [7.286, 8.966, 5.581], [7.077, 2.306, 4.925], [1.197, 4.732, 8.799], [5.774, 7.981, 7.948], [0.347, 1.446, 7.111], [2.867, 4.898, 1.686], [8.194, 7.332, 3.399], [1.898, 7.187, 8.8], [0.586, 3.882, 7.614], [5.463, 7.352, 6.689], [0.16, 6.192, 3.138], [8.724, 2.713, 2.197], [3.212, 5.863, 5.495], [4.975, 4.948, 8.814], [8.401, 7.086, 1.038], [8.66, 4.755, 3.366], [6.715, 1.25, 5.943], [0.704, 0.121, 7.507], [1.386, 8.637, 8.654], [3.613, 5.145, 6.802], [1.299, 3.589, 5.081], [0.608, 8.301, 6.272], [1.955, 8.594, 1.939], [2.24, 4.239, 4.077]], "H": [[8.11, 8.163, 8.318], [5.216, 2.366, 2.86], [6.754, 3.583, 7.856], [0.668, 6.247, 5.795], [6.639, 4.049, 3.643], [4.063, 3.136, 3.783], [7.247, 8.34, 6.464], [7.686, 2.903, 2.496], [1.733, 5.9, 7.208], [2.223, 1.651, 7.904], [4.398, 7.336, 4.881], [6.321, 8.923, 7.918], [2.552, 7.402, 5.89], [7.122, 1.581, 6.905], [6.389, 2.216, 4.084]], "N": [[4.609, 1.893, 2.199], [4.708, 3.489, 8.62], [3.299, 7.054, 8.354], [4.01, 1.09, 8.748], [5.869, 0.115, 3.482], [7.648, 7.712, 1.967], [1.539, 3.935, 6.511], [6.771, 1.381, 0.745], [4.633, 8.089, 1.523]], "Si": [[5.15, 2.066, 0.574], [4.223, 8.402, 8.861], [7.039, 0.407, 2.197], [5.894, 6.87, 1.577], [4.282, 0.256, 2.786], [8.199, 2.393, 0.507], [7.461, 6.228, 5.664], [2.023, 6.743, 1.659]]}}, "run_times": ["melt and quenches on learned NEPs in LAMMPS, and an anneal on PET-MAD-S 1.6, 6 runs (108 to 114 atoms): 4,875 to 5,199 s each on 4 vCPUs (AMD EPYC).", "r²SCAN+rVV10 relaxation in VASP, 6 runs (108 to 114 atoms): 290 to 505 s each on 16 vCPUs (AMD EPYC, Intel Xeon).", "r²SCAN response to a field in VASP (113 atoms): 1,395 s on 16 vCPUs (AMD EPYC).", "r²SCAN+rVV10 force constants in VASP (113 atoms): 813 s on 16 vCPUs (AMD EPYC).", "r²SCAN+rVV10 elastic constants in VASP, 6 runs (108 to 114 atoms): 522 to 824 s each on 16 vCPUs (AMD EPYC).", "HSE06 levels in VASP, 4 runs (108 to 114 atoms): 100 to 426 s each on 16 vCPUs (AMD EPYC).", "r²SCAN optical spectrum in VASP, 4 runs (108 to 114 atoms): 331 to 432 s each on 16 vCPUs (AMD EPYC).", "r²SCAN response to a field in VASP, with no result, 3 runs: 46 to 1,865 s each on 16 vCPUs (AMD EPYC)."]}